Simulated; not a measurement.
{"formula": "Ca5V3O12F", "space_group": "P-1", "property": "large polarons", "method": {"name": "r²SCAN, by Fröhlich's model and Feynman's solution of it, from the band masses, the Born charges and the vibrations at Γ", "program": "dft", "known_error": "In our tests on six simple semiconductors and halides, the electrons' coupling lay within 20% of the value that follows from measurements in five (listed by Devreese, arXiv:cond-mat/0004497) and was half of it in CuCl (whose measured phonon we took from memory), and holes, edges of d or f bands and compounds of Pb, Bi or Po weren't tested."}, "notes": ["Masses are in electron masses, at the polar phonons' energy from each band edge, and α is the Fröhlich coupling. The model leaves out short-range forces, which can trap a carrier whatever its α.", "Here k is in the reciprocal vectors of the cell that is given.", "The remaining notes are on the crystal's structure and ground state.", "In our tests on thirteen oxides of pentavalent V, the gap in r²SCAN was from 13% narrower than the measured one to 30% wider, and more often wider."], "structure": {"cell": {"a": 6.992, "b": 9.619, "c": 9.676, "alpha": 119.82, "beta": 91.01, "gamma": 90.43}, "sites": [["Ca", "2i", 0.0029, 0.1609, 0.3061], ["Ca", "2i", 0.2393, 0.7348, 0.0028], ["Ca", "2i", 0.2502, 0.2591, 0.7564], ["Ca", "2i", 0.2613, 0.4971, 0.2436], ["Ca", "2i", 0.4981, 0.1613, 0.3474], ["V", "2i", 0.2386, 0.524, 0.6322], ["V", "2i", 0.2417, 0.8692, 0.3961], ["V", "2i", 0.2705, 0.1018, 0.9727], ["O", "2i", 0.0413, 0.6038, 0.7451], ["O", "2i", 0.0631, 0.1502, 0.9153], ["O", "2i", 0.0732, 0.7233, 0.2985], ["O", "2i", 0.2131, 0.9703, 0.5997], ["O", "2i", 0.2219, 0.3216, 0.5118], ["O", "2i", 0.2453, 0.9879, 0.3118], ["O", "2i", 0.2792, 0.1924, 0.176], ["O", "2i", 0.2749, 0.8955, 0.8746], ["O", "2i", 0.2748, 0.6247, 0.529], ["O", "2i", 0.4157, 0.5618, 0.7686], ["O", "2i", 0.4474, 0.1696, 0.9018], ["O", "2i", 0.452, 0.7714, 0.3664], ["F", "2i", 0.2462, 0.4919, 1.0016]], "relaxed_in": "r²SCAN", "starting_structure": "a measured one from the Crystallography Open Database"}, "values": {"electron_frohlich_coupling": null, "electron_polaron_binding_meV": null, "electron_polaron_mass_m_e": null, "hole_frohlich_coupling": 10.1, "hole_polaron_binding_meV": null, "hole_polaron_mass_m_e": null, "mean_longitudinal_polar_phonon_meV": 53}, "ground_state": {"method": "r²SCAN", "program": "dft", "energy_above_hull_meV_per_atom": 0, "magnetic_order": "none"}, "notes_on_the_results": {"notes": ["ε∞ is 3.38 and ε₀ is 11.2, and 1/ε∞ − 1/ε₀, as a mean over directions, is 0.205. The longitudinal polar modes that screen most lie between 27 and 116 meV. One mean stands for them only roughly.", "Electrons, at a point near k = (0.44, 0, 0.33): by our interpolation, one of their bands is flat, or curves the other way, in some direction, so no mass is given, and the model isn't applied.", "Holes, at the zone-boundary point k = (0.5, −0.5, 0): the conductivity mass is 10, and α uses ⟨√m⟩² = 8.3. Summed over the polar modes, α is 10.05, and with a mean phonon of 52 meV the length √(ħ/2mω) is 3.0 Å. The polaron is bound by 714 meV, and its mass is 1500. With the band's anisotropy, the coupling adds to the polaron's mass, to first order, as α = 11.75 would in a round band. By direction and band, the masses run from about 3.8 to 22 or more, so one mass stands for them only roughly. The polaron's binding and mass count as no value, since so strongly coupled a carrier may well trap itself and hop, which a large polaron's model doesn't describe. Many carriers would lie further from the edge than the band was followed, so the conductivity mass and the polaron's mass are rough.", "Each band within 0.12 eV of an edge is calculated out to 0.4 Å⁻¹ from it, and interpolated smoothly between the calculated directions. The conductivity mass is from the carriers' mean squared speed in those bands, by Boltzmann's weights. Their kT is set to two fifths of the phonons' energy, so that a parabolic band's current would be carried at that energy.", "For the coupling and the range of masses, a band is taken as a parabola in each direction, which understates α and the polaron's mass where it flattens further out. Where it doesn't reach the phonons' energy, the parabola is fitted where it comes nearest to that, and is rough. In the coupling, a split-off band counts by its Boltzmann factor at 300 K, or is left out if it's over 0.04 eV away and flat in some direction. A polaron's mass is the conductivity mass times the factor that Feynman's whole solution gives for the ellipsoid that best fits its band."]}, "run_times": {"this_property": ["r²SCAN DFPT Γ-point phonons, permittivity and Born charges with their ground state (42 atoms, 24 k-points, further k-points of its own for the field's response): 3.0 min on 16 vCPUs (AMD EPYC).", "r²SCAN single point with band energies, 3 runs (42 atoms, 24 k-points): from 11 s (bands at 1 k-point) to 69 s (bands at 393 k-points) on 16 vCPUs (AMD EPYC), summing to 2.1 min.", "Together these used 82 vCPU-minutes."]}}